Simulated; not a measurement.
{"formula": "NiPdPtCu", "space_group": "P4mm", "property": "magnetic ground state among collinear orders", "method": {"name": "r²SCAN", "program": "dft", "known_error": "On metals of V to Ni other than oxides and halides in our tests, it told rightly whether a magnet has a net moment or is an antiferromagnet in 82 of 96, made strong magnets' net moments 14% too large on average, and gave moments to 13 of 22 that have no magnetic order. Its competing phases and elements may have used any of our builds. Put on one zero, their energies agreed within 0.13 meV per atom in nine of ten, but about one magnetic run in fifty ended in another state."}, "notes": ["The moments are spins alone, and a site's is that within a sphere whose radius is about 0.4 of its atom's shortest bond.", "The values with spin–orbit coupling rest on a further run, with no atom moved and the spins started along c. All the others leave it out.", "Moments that are too large can reverse the polarisation's sign, as they do in iron.", "In our tests r²SCAN made most magnetic metals' net moments too large, a few by over half. A weak moment can be several times too large, and even a large one may not be real."], "caution": "Some of these results are doubtful; see the notes after them.", "values": {"magnetic_order": "ferromagnetic", "kind_of_order_is_decided_in_this_method": true, "net_moment_μB_per_formula_unit": 1.54, "magnetisation_T": 0.34, "site_moments_μB": {"Ni": 1.07, "Pd": 0.25, "Pt": 0.28, "Cu": 0.04}, "spin_polarisation_at_fermi_level_percent": -59, "with_spin_orbit": {"sizes_of_spin_moments_μB": {"Ni": 1.05, "Pd": 0.24, "Pt": 0.28}, "net_spin_moment_μB_per_formula_unit": 1.51}, "without_it_on_the_same_k_points": {"sizes_of_spin_moments_μB": {"Ni": 1.07, "Pd": 0.25, "Pt": 0.28}, "net_spin_moment_μB_per_formula_unit": 1.54}, "list_of_orders": [{"order": "parallel spins", "energy_meV_per_magnetic_atom": 0}, {"order": "spins opposed in none of the Ni–Ni pairs at 2.75 Å and all at 7.00 Å", "energy_meV_per_magnetic_atom": 7.7}, {"order": "spins opposed in all of the Ni–Ni pairs at 2.75 Å and none at 7.00 Å", "energy_meV_per_magnetic_atom": 53}, {"order": "spins opposed in 1/4 of the Ni–Ni pairs at 2.75 Å and none at 7.00 Å", "energy_meV_per_magnetic_atom": 56}]}, "structure": {"cell": {"a": 2.746, "c": 7.009}, "sites": [["Ni", "1a", 0, 0, 0], ["Pd", "1b", 0.5, 0.5, 0.2461], ["Pt", "1b", 0.5, 0.5, 0.756], ["Cu", "1a", 0, 0, 0.5001]], "relaxed_in": "r²SCAN", "starting_structure": "a calculated one from the Alexandria database"}, "ground_state": {"method": "r²SCAN", "program": "dft", "energy_above_hull_meV_per_atom": 30}, "notes_on_the_results": {"notes": ["By their coarse meshes of k-points, the list's energies can be several meV off.", "The polarisation is averaged over about 0.1 eV, and is negative since it favours the minority spin.", "This is the lowest state found from ten collinear starts. The list's distances and energies, per Ni, are from rougher runs with fewer k-points, on the structure relaxed from parallel spins. With the full k-points, and relaxed only where that promised a gain, the best other state lies 7.6 meV per Ni higher. The list leaves out further states, from +67 up."]}}